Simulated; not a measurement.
{"formula": "RbZnBr3", "space_group": "Cmc2_1", "property": "band gap", "method": {"name": "HSE06, without phonons or spin–orbit coupling, but for the values that name the coupling", "program": "dft"}, "notes": ["The change that spin–orbit coupling makes to the gap is from HSE06 made self-consistent with it."], "caution": "The crystal's structure or ground state is in some doubt; see the notes after the results.", "structure": {"cell": {"a": 7.675, "b": 13.342, "c": 6.274}, "sites": [["Rb", "4a", 0, 0.1362, 0], ["Zn", "4a", 0, 0.4279, 0.1223], ["Br", "4a", 0, 0.3979, 0.5098], ["Br", "8b", 0.2314, 0.1412, 0.508]], "relaxed_in": "r²SCAN+rVV10", "starting_structure": "a calculated one from the Open Quantum Materials Database"}, "values": {"band_gap_eV": 4.81, "gap_type": "direct", "valence_top_at": "Γ", "conduction_bottom_at": "Γ", "least_direct_gap_eV": 4.81, "band_gap_with_spin_orbit_eV": 4.68, "least_direct_gap_with_spin_orbit_eV": 4.68}, "ground_state": {"method": "r²SCAN+rVV10", "program": "dft", "energy_above_hull_meV_per_atom": 9, "band_gap_eV": 4.12, "magnetic_order": "none"}, "notes_on_the_results": {"notes": ["The remaining notes are on the crystal's structure and ground state.", "The crystal's relaxation moved far from the starting structure.", "The crystal's relaxation began in space group P2_1 with 10 atoms in the primitive cell, and ended within 0.03 Å of the higher symmetry of space group Cmc2_1."], "on_the_method": {"known_error": "In our tests on ten ionic halides to which it gave 4 to 6 eV, HSE06 was 1.1 to 2.6 eV narrower than the measured band gap."}}, "run_times": {"this_property": ["HSE06 single point with band energies (10 atoms, 20 k-points, bands at 6 k-points): 16 s on 16 vCPUs (Intel Xeon).", "r²SCAN+SOC single point with band energies (10 atoms, 24 k-points, with a search for the band edges over many further k-points): 19 s on 16 vCPUs (Intel Xeon).", "HSE06+SOC single point (10 atoms, 20 k-points): 90 s on 16 vCPUs (Intel Xeon).", "r²SCAN single point, 2 runs (10 atoms): 16 s (36 k-points) and 34 s (120 k-points) on 4 vCPUs (Intel Xeon).", "r²SCAN single point with band energies (10 atoms, 36 k-points, bands at 76 k-points): 9 s on 16 vCPUs (Intel Xeon).", "r²SCAN single point with band energies (10 atoms, 36 k-points, bands at 11 k-points): 16 s on 4 vCPUs (Intel Xeon).", "Together these used 40 vCPU-minutes."]}}